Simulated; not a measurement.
{"formula": "Rb2PuO2F4", "space_group": "C2/m", "property": "relaxed structure and formation energy", "method": {"name": "r²SCAN", "program": "dft", "known_error": "On compounds of Pa to Cm in our tests, with or without rVV10, it missed over 50 measured formation enthalpies by 0.07 to 0.08 eV per atom and 147 volumes by 2.2% on average."}, "notes": ["A learned potential took the relaxation's first steps, and DFT finished it. No distortion of lower symmetry was looked for, except any that an order of spins or orbitals brings, so the crystal may be unstable against one.", "The values with spin–orbit coupling rest on a further run, with no atom moved and the spins started along c. All the others leave it out. With Pa to Cm we haven't tested the coupling's effect on the formation energy against measurement, and it can differ much between functionals and between programs.", "The hull is built from a list of measured and predicted phases of these elements, in the same method. Most of those were relaxed by a learned potential and then loosely by DFT, which in a few left the potential's cell as it was.", "In our tests the cohesive energies of Th to Cm missed by up to 1 eV per atom.", "The density takes Pu's mass number as 244.", "The formation energy is relative to bcc Rb, distorted δ-Pu (not its usual form, antiferromagnetic in r²SCAN, unlike the real metal), O₂ molecules and F₂ molecules.", "Our list of phases has no other structure of this formula, so none was compared.", "A partly filled 5f shell has several states in r²SCAN, and a calculation can end in one that is up to 0.1 eV per atom above the lowest, with another gap and another ranking of the magnetic orders.", "The moments on plutonium are the spins alone, without the orbital moment, which opposes the spin and is usually as large or larger. The real moments on plutonium, and their order, may be quite different, or they may vanish.", "Plutonium has no stable isotope, so this crystal is radioactive.", "r²SCAN can choose the wrong magnetic order, or give one to a crystal that really has none."], "caution": "Some of these results are doubtful; see the notes after them.", "structure": {"cell": {"a": 10.528, "b": 6.467, "c": 4.708, "beta": 88.86}, "sites": [["Rb", "4i", 0.3403, 0, 0.298], ["Pu", "2a", 0, 0, 0], ["O", "4i", 0.1304, 0, 0.7576], ["F", "8j", 0.0976, 0.2531, 0.2193]], "relaxed_in": "r²SCAN", "before_relaxation": {"source": "a calculated one, made by putting other elements into a structure from the Materials Project or the Crystallography Open Database and relaxing it with the learned potential PET-OMat", "space_group": "C2/m", "cell": {"a": 10.728, "b": 6.436, "c": 4.959, "beta": 90.12}, "sites": [["Rb", "4i", 0.3369, 0, 0.3065], ["Pu", "2a", 0, 0, 0], ["O", "4i", 0.1274, 0, 0.7619], ["F", "8j", 0.0964, 0.2493, 0.2174]]}}, "values": {"formation_energy_eV_per_atom": -3.089, "energy_above_hull_meV_per_atom": 0, "cohesive_energy_eV_per_atom": 4.64, "band_gap_eV": 1.64, "gap_is_direct": false, "least_direct_gap_eV": 1.69, "density_g_per_cm3": 5.42, "volume_Å3_per_atom": 17.8, "magnetic_order": "ferromagnetic", "kind_of_order_is_decided_in_this_method": false, "net_moment_μB_per_formula_unit": 2.0, "formation_energy_with_spin_orbit_eV_per_atom": -3.128, "band_gap_with_spin_orbit_eV": 1.58, "dimensions_of_bonding": 3, "is_polar": false, "nearest_neighbours_Å": {"Pu–O": 1.77, "Pu–F": 2.2, "Rb–F": 2.86}, "neighbours": {"Rb": "8 F at 2.86 to 3.16 Å and 4 O (1 at 3.06, 2 at 3.26 and 1 at 3.40 Å) [RbF₈O₄ anticuboctahedron]", "Pu": "2 O at 1.77 Å (180° apart) and 4 F at 2.20 Å [PuO₂F₄ octahedron, uneven bonds, angles 84 to 96°]", "O": "1 Pu at 1.77 Å and 4 Rb (1 at 3.06, 2 at 3.26 and 1 at 3.40 Å)", "F": "1 Pu at 2.20 Å and 4 Rb at 2.86 to 3.16 Å"}, "shortest_distances_of_other_pairs_Å": {"Rb–Pu": 3.87, "Rb–Rb": 3.9}, "lowest_mixture_of_other_formulas": [{"formula": "Rb3PuF7", "space_group": "Cm", "share_of_atoms": 0.489, "formation_energy_eV_per_atom": -3.447, "structure_is_from": "Alexandria"}, {"formula": "RbPuO4", "space_group": "P2_1/c", "share_of_atoms": 0.267, "formation_energy_eV_per_atom": -2.411, "structure_is_by_analogy": true}, {"formula": "Rb2PuF6", "space_group": "Cmcm", "share_of_atoms": 0.2, "formation_energy_eV_per_atom": -3.571, "structure_is_by_analogy": true}, {"formula": "O2", "space_group": "C2/m", "share_of_atoms": 0.044, "formation_energy_eV_per_atom": -0.028, "structure_is_from": "the Materials Project"}], "energy_above_that_mixture_meV_per_atom": -45}, "notes_on_the_results": {"notes": ["The lowest orders that were compared lie within 1 meV per magnetic atom of each other, so in this method the crystal would order only below about 10 K, if at all, unless other pairs of spins couple more strongly.", "The magnetic order is undecided, since the lowest states are too close to rank with confidence.", "The band gap is indirect, from the zone-boundary point k = (1, 0, 0.5) to the zone-boundary point k = (0.5, 0.5, 0). Both edges of the gap belong to the majority spin. The least direct gap within one spin lies at the zone-boundary point k = (0.5, 0.5, 0.5). r²SCAN puts the filled 5f levels of plutonium too high and the empty ones too low, so the real gap may be much wider than r²SCAN's, as it was by 1.5 to 2 eV in our tests of three dioxides. Here k is in the reciprocal axes of the conventional cell."]}, "run_times": {"relaxation_and_ground_state": ["The learned potential PET-OMat, first guess at the structure, which DFT may not use (9 atoms): 9 s on 4 vCPUs (AMD EPYC).", "r²SCAN single point, 9 runs: from 10 s (9 atoms, 60 k-points, light settings) to 67 s (18 atoms, 32 k-points, spin-polarised, light settings) on 4 vCPUs (Intel Xeon), summing to 4.8 min.", "r²SCAN single point, 17 runs (spin-polarised): from 11 s (18 atoms, 32 k-points, light settings) to 1.7 min (36 atoms, 60 k-points) on 16 vCPUs, summing to 8.6 min.", "r²SCAN relaxation (9 atoms, 50 k-points, spin-polarised, 9 steps): 36 s on 16 vCPUs (AMD EPYC).", "r²SCAN single point with band energies, 2 runs (9 atoms, 240 k-points, spin-polarised): 33 s (bands at 116 k-points) and 41 s (bands at 65 k-points) on 16 vCPUs (Intel Xeon).", "r²SCAN single point with band energies (9 atoms, 45 k-points, bands at 15 k-points, spin-polarised): 32 s on 4 vCPUs (Intel Xeon).", "r²SCAN+SOC single point with band energies (9 atoms, 45 k-points, bands at 15 k-points): 46 s on 16 vCPUs (Intel Xeon).", "Together these used 3.4 vCPU-hours."]}}